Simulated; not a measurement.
{"material": "ZrSeS on Sb₂Te₃", "family": "stacked monolayers of unlike semiconductors", "design": {"first": "Sb2Te3", "second": "ZrSeS"}, "what": "The band offsets of one monolayer on another. The barrier for an electron is the second sheet's conduction edge less the first's, and for a hole the first's valence edge less the second's. Where a sheet's two faces are of different elements, the one named last faces the other sheet. A polar sheet's free structure may be given either way up. No sheet's stability was tested. Structures are Cartesian, in Å.", "method": "Each free sheet is relaxed in r²SCAN+rVV10 within its structure type, after a rough relaxation in PBEsol. Its band edges against the vacuum are HSE06's, with r²SCAN's shift by spin–orbit coupling. A slightly strained common cell, relaxed in r²SCAN+rVV10, adds the dipole that joining makes. It stands for a twisted or incommensurate stack, on which the spacing and binding depend. The sheets' mixing of states and screening of each other are left out, as are excitons, and an alloy is one ordered cell. All is in VASP, without spin polarisation.", "check_against_measurements": {"summary": "No barrier for electrons was scored against a measurement in this family. Five between dichalcogenides of Mo, W or Pt were missed by 0.07 eV on average (Baranowski 2017, Li 2021, Catanzaro 2023, Zhao 2024, Zhang 2025). The one that was found for another sheet, from MoS₂ into BN, is converted from two measurements for holes that disagree (Xing 2020, Huberich 2026), and the calculation is 1.3 eV under their mean. The barrier for holes failed its check, mostly through doubtful measurements that it missed by up to 2.8 eV, as from WSe₂ into SnS₂ (Zribi 2019). It was 0.4 to 0.5 eV too small into BN from three dichalcogenides (Ulstrup 2019, Sushko 2020, Magorrian 2022), and 0.4 too large from MoSe₂ into PbI₂ (Xiao 2020). From WS₂ into GaS it is 0.97 eV, against 0.58 for stoichiometric GaS and 0.92 for a sulphur-poor film (Lu 2021). The least change below is a guess from those misses. No binding energy was checked.", "properties": {"barrier for electrons": {"bar": "unchecked", "least_change_taken_as_resolved": "0.6 eV"}}, "failed": {"barrier for holes": "an error in a change of 1.12 eV, against a bar of 0.35 and 1.07 for predicting no change, mostly through three doubtful measurements among nine"}}, "caution": "Some of these results are doubtful; see the notes after them.", "first": {"name": "Sb2Te3", "formula": "Sb2Te3", "structure_type": "five planes, like Bi₂Te₃", "edges_against_the_facing_vacuum_eV": {"r2SCAN": {"valence": -5.108, "conduction": -4.169}, "HSE06": {"valence": -5.252, "conduction": -4.156}, "HSE06_with_spin_orbit_shift": {"valence": -5.186, "conduction": -4.468}}, "edges_in_this_cell's_zone": ["0.35 Å⁻¹ from Γ", "Γ"], "gap_eV": 0.718, "least_direct_gap_eV": 0.953, "vacuum_rise_from_far_to_facing_side_eV": 0.0, "before_relaxing": {"symbols": ["Te", "Sb", "Te", "Sb", "Te"], "cell": [[4.245, 0.0, 0.0], [-2.1225, 3.676278, 0.0], [0.0, 0.0, 19.66]], "positions": [[0.0, 0.0, 7.0], [0.0, 2.450852, 8.415], [2.1225, 1.225426, 9.83], [0.0, 0.0, 11.245], [0.0, 2.450852, 12.66]]}, "relaxed": {"symbols": ["Te", "Sb", "Te", "Sb", "Te"], "cell": [[4.262789, 0.0, 0.0], [-2.131394, 3.691684, 0.0], [0.0, 0.0, 21.381159]], "positions": [[0.0, 0.0, 7.0], [0.0, 2.461122, 8.701821], [2.131394, 1.230561, 10.690579], [-0.0, 0.0, 12.679337], [0.0, 2.461122, 14.381159]]}}, "second": {"name": "ZrSeS", "formula": "ZrSeS", "structure_type": "octahedra, like CdI₂", "edges_against_the_facing_vacuum_eV": {"r2SCAN": {"valence": -6.17, "conduction": -5.092}, "HSE06": {"valence": -6.421, "conduction": -4.932}, "HSE06_with_spin_orbit_shift": {"valence": -6.305, "conduction": -4.929}}, "edges_in_this_cell's_zone": ["Γ", "M"], "gap_eV": 1.376, "least_direct_gap_eV": 1.981, "vacuum_rise_from_far_to_facing_side_eV": -0.084, "before_relaxing": {"symbols": ["S", "Zr", "Se"], "cell": [[3.6751, 0.0, 0.0], [-1.83755, 3.18273, 0.0], [0.0, 0.0, 17.151943]], "positions": [[-0.0, 2.12182, 7.0], [0.0, 0.0, 8.450097], [1.83755, 1.06091, 10.151943]]}, "relaxed": {"symbols": ["S", "Zr", "Se"], "cell": [[3.73564, 0.0, 0.0], [-1.86782, 3.235159, 0.0], [0.0, 0.0, 17.006284]], "positions": [[-0.0, 2.156773, 7.0], [-0.0, 0.0, 8.38677], [1.86782, 1.078386, 10.006284]]}}, "alignment": "type II, with electrons in ZrSeS and holes in Sb₂Te₃, 0.47 eV apart", "barriers_from_first_into_second_eV": {"electron": -0.243, "hole": 0.902}, "stack": {"principal_strains": [[0.006, 0.006], [-0.0059, -0.0059]], "spacing_A": 3.466, "rigid_binding_meV_per_A2": 14.33, "rise_of_second_sheet_by_the_dipole_eV": 0.218, "before_relaxing": {"symbols": ["Te", "Sb", "Te", "Sb", "Te", "Te", "Sb", "Te", "Sb", "Te", "Te", "Sb", "Te", "Sb", "Te", "S", "Zr", "Se", "S", "Zr", "Se", "S", "Zr", "Se", "S", "Zr", "Se"], "cell": [[7.427454, 0.0, 0.0], [-3.713727, 6.432363, 0.0], [0.0, 0.0, 27.879443]], "positions": [[-0.0, 4.288242, 7.0], [2.475817, 4.288243, 8.701821], [1.237909, 2.144122, 10.690579], [-0.0, 4.288242, 12.679337], [2.475817, 4.288243, 14.381159], [0.0, 0.0, 7.0], [2.475817, 0.0, 8.701821], [-2.475819, 4.288243, 10.690579], [0.0, 0.0, 12.679337], [2.475817, 0.0, 14.381159], [3.713727, 2.144121, 7.0], [-1.23791, 2.144122, 8.701821], [4.951636, 1e-06, 10.690579], [3.713727, 2.144121, 12.679337], [-1.23791, 2.144122, 14.381159], [0.31, 2.314121, 17.873159], [-1.546864, 3.386182, 19.259929], [5.88059, 1.242061, 20.879443], [4.023727, 2.314121, 17.873159], [2.166863, 3.386182, 19.259929], [2.166863, 1.242061, 20.879443], [-1.546863, 5.530303, 17.873159], [0.31, 0.17, 19.259929], [4.023726, 4.458242, 20.879443], [2.166864, 5.530303, 17.873159], [4.023727, 0.17, 19.259929], [0.31, 4.458242, 20.879443]]}, "relaxed": {"symbols": ["Te", "Sb", "Te", "Sb", "Te", "Te", "Sb", "Te", "Sb", "Te", "Te", "Sb", "Te", "Sb", "Te", "S", "Zr", "Se", "S", "Zr", "Se", "S", "Zr", "Se", "S", "Zr", "Se"], "cell": [[7.427454, 0.0, 0.0], [-3.713727, 6.432363, 0.0], [0.0, 0.0, 27.862176]], "positions": [[-7e-05, 4.288379, 7.000882], [2.476008, 4.288939, 8.692902], [1.236016, 2.144366, 10.681287], [0.000603, 4.287168, 12.670245], [2.478805, 4.282037, 14.367815], [-1e-05, 0.0, 7.000698], [2.475239, -0.000185, 8.69288], [4.952381, 4.289317, 10.680676], [-0.000791, 0.001169, 12.670084], [2.477773, 0.008205, 14.364602], [3.713388, 2.144264, 7.0], [6.189625, 2.143967, 8.693014], [4.952241, -0.001049, 10.681268], [3.71385, 2.14464, 12.673058], [6.184126, 2.14254, 14.370152], [0.314236, 2.314066, 17.831174], [-1.547347, 3.384586, 19.235096], [5.880017, 1.242943, 20.862176], [4.023456, 2.313428, 17.825803], [2.167471, 3.384896, 19.235478], [2.166896, 1.24255, 20.861267], [-1.548181, 5.526137, 17.840626], [0.310088, 0.170139, 19.233576], [4.022619, 4.456967, 20.860643], [2.166249, 5.535896, 17.835303], [4.024697, 0.170736, 19.235129], [0.310239, 4.457538, 20.860149]]}}, "notes_on_the_results": {"warnings": ["One barrier is too near zero for this method to settle the type of alignment."]}, "run_times": ["r²SCAN+rVV10 relaxation of a free sheet in VASP, on 8×8 k-points (5 atoms): 645 s on 16 vCPUs (Intel Xeon).", "r²SCAN and HSE06 bands of a free sheet in VASP, on 12×12 k-points, 2 runs (3 to 5 atoms): 125 to 214 s each on 16 vCPUs (Intel Xeon).", "r²SCAN bands of a free sheet with spin–orbit coupling in VASP, on 24×24 k-points, 2 runs (3 to 5 atoms): 272 to 425 s each on 16 vCPUs (AMD EPYC).", "r²SCAN+rVV10 relaxation of a free sheet in VASP, on 9×9 k-points (3 atoms): 398 s on 16 vCPUs (AMD EPYC).", "r²SCAN+rVV10 search for the stack's spacing in VASP, on 3×3 k-points (27 atoms): 397 s on 16 vCPUs (Intel Xeon).", "r²SCAN+rVV10 relaxation of the stack in VASP, on 3×3 k-points (27 atoms): 807 s on 16 vCPUs (Intel Xeon).", "r²SCAN+rVV10 energy and dipole of the stack in VASP, on 3×3 k-points (27 atoms): 420 s on 16 vCPUs (Intel Xeon).", "r²SCAN+rVV10 energy and dipole of the stack's lower sheet in VASP, on 3×3 k-points (15 atoms): 213 s on 16 vCPUs (Intel Xeon).", "r²SCAN+rVV10 energy and dipole of the stack's upper sheet in VASP, on 3×3 k-points (12 atoms): 268 s on 16 vCPUs (Intel Xeon)."]}